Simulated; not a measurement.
{"formula": "La2AgIn", "space_group": "Pmm2", "property": "Bader charges", "method": {"name": "r²SCAN, with Bader's analysis of the density", "program": "our DFT code", "known_error": "In our tests on over 100 crystals, our DFT code's and VASP's mean charges of an element differed by 0.01 e in the median, and by about 0.3 e at most, in perchlorates, where our DFT code's match a calculation with all the electrons."}, "notes": ["A Bader charge is not an oxidation state: in a salt it's usually smaller, and in an alloy it also counts how the atoms share the space.", "Our own script averages the atoms' charges, and gives any maximum of the density on a bond between two like atoms of a non-metal or metalloid to those atoms.", "Electrons between the atoms, as in an electride, count as an atom's unless the density has a maximum there."], "caution": "The crystal's structure or ground state is in some doubt; see the notes after the results.", "values": {"mean_charges_e": {"La": 1.18, "Ag": -1.18, "In": -1.19}, "mean_basin_volumes_Å3": {"La": 25.6, "Ag": 30.3, "In": 33.0}}, "structure": {"cell": {"a": 3.849, "b": 5.247, "c": 5.67}, "sites": [["La", "1a", 0, 0, 0], ["La", "1b", 0, 0.5, 0.397], ["Ag", "1c", 0.5, 0, 0.5318], ["In", "1d", 0.5, 0.5, 0.8761]], "relaxed_in": "r²SCAN", "starting_structure": "a calculated one from the Alexandria database"}, "ground_state": {"method": "r²SCAN", "program": "our DFT code", "energy_above_hull_meV_per_atom": 33, "magnetic_order": "none"}, "notes_on_the_results": {"notes": ["The remaining notes are on the crystal's structure and ground state.", "Another structure of this formula, one from the Materials Project in space group Fm-3m, lies 15 meV per atom below the crystal."]}, "run_times": {"this_property": ["Our DFT code, r²SCAN single point with Bader charges (4 atoms, 1,872 k-points): 91 s on 4 vCPUs (Intel Xeon)."]}}